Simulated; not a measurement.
{"series": "on β-Si₃N₄(0001) with 6.0 NH₂ and 6.0 NH per nm²: first HfL₄ binds at N–H and loses L as HL; and in this step the grafted group loses L as HL to another N–H", "what_changes": "the ligand L", "about": "These values are gathered from the members' own records, and the series may have further members that aren't given here. A pair of members is compared in the methods that have both. The methods disagree on it if two put it in opposite orders, each by more than any stated margin, and it's otherwise too close to tell if one is within that margin. Signs are counted likewise. A percentage is null where the mean size is within the margin. Agreement between methods doesn't show that they're right.", "quantities": [{"quantity": "the barrier from the lowest earlier minimum on the surface to the saddle, in eV", "methods_and_checks": ["Plane-wave PAW DFT on slabs in the DFT code, with no zero-point terms. A learned potential proposed the structures, r²SCAN+rVV10 converged them, and any other method is a single point on those. This sort of step missed our check against measurements. Against 4 measured apparent activation energies, of silanes with silica's OH and of water with Al–CH₃, with zero-point terms added, r²SCAN+rVV10 was off by 0.27 eV on average (31% of their mean size), and too low in 2. On the same structures the error was 0.26 eV (30%) in HSE06-D3(BJ), 0.28 eV (33%) in rev-vdW-DF2, 0.48 eV (56%) in RPBE. Of 5 differences over 0.3 eV between those cases, r²SCAN+rVV10 had the right sign in 3, and was off by 0.45 eV (55%) on average. One reference was measured in supercritical CO₂, and one is our slope through two measured rates. No barrier of a metal precursor, or on a nitride, was checked. As a rough test of energies, one molecule's ligand exchanges in r²SCAN+rVV10 released this share of a whole cycle's measured heat, which includes the film's condensation: 72% for Al₂O₃. RPBE has no dispersion term, so can put a state that dispersion binds, as it does a large adsorbed molecule, far too high. The methods' agreement is therefore also counted without it."], "members": [{"member": "Cl", "r²SCAN+rVV10": 1.23, "HSE06-D3(BJ)": 1.25, "rev-vdW-DF2": 1.14, "RPBE": 0.95, "ωB97M-V": 1.26}, {"member": "NEtMe", "r²SCAN+rVV10": 0.63, "HSE06-D3(BJ)": 0.62, "rev-vdW-DF2": 0.63, "RPBE": 0.94, "ωB97M-V": 0.7}, {"member": "NMe₂", "r²SCAN+rVV10": 0.65, "HSE06-D3(BJ)": 0.69, "rev-vdW-DF2": 0.66, "RPBE": 0.82, "ωB97M-V": 0.73}], "agreement": {"margin": 0.03, "all methods but RPBE": {"on_each_member's_sign": {"agree": 3, "disagree": 0}, "on_each_pair's_order": {"agree": 2, "disagree": 0, "too_close_to_tell": 1}}, "all methods": {"on_each_member's_sign": {"agree": 3, "disagree": 0}, "on_each_pair's_order": {"agree": 1, "disagree": 1, "too_close_to_tell": 1}}, "HSE06-D3(BJ) against r²SCAN+rVV10": {"on_each_member's_sign": {"agree": 3, "disagree": 0}, "on_each_pair's_order": {"agree": 2, "disagree": 0, "too_close_to_tell": 1}, "mean_difference": 0.0167, "mean_absolute_difference_as_percent_of_the_mean_size": 2.8, "mean_absolute_difference_in_changes_between_members_as_percent_of_their_mean_size": 8.3}, "rev-vdW-DF2 against r²SCAN+rVV10": {"on_each_member's_sign": {"agree": 3, "disagree": 0}, "on_each_pair's_order": {"agree": 2, "disagree": 0, "too_close_to_tell": 1}, "mean_difference": -0.0267, "mean_absolute_difference_as_percent_of_the_mean_size": 4.0, "mean_absolute_difference_in_changes_between_members_as_percent_of_their_mean_size": 16.7}, "ωB97M-V against r²SCAN+rVV10": {"on_each_member's_sign": {"agree": 3, "disagree": 0}, "on_each_pair's_order": {"agree": 2, "disagree": 0, "too_close_to_tell": 1}, "mean_difference": 0.06, "mean_absolute_difference_as_percent_of_the_mean_size": 7.2, "mean_absolute_difference_in_changes_between_members_as_percent_of_their_mean_size": 8.3}, "RPBE against r²SCAN+rVV10": {"on_each_member's_sign": {"agree": 3, "disagree": 0}, "on_each_pair's_order": {"agree": 1, "disagree": 0, "too_close_to_tell": 2}, "mean_difference": 0.0667, "mean_absolute_difference_as_percent_of_the_mean_size": 30.3, "mean_absolute_difference_in_changes_between_members_as_percent_of_their_mean_size": 98.3}}}, {"quantity": "the largest rise on the whole way from the reactants to the products, any desorption included, in eV", "methods_and_checks": ["Plane-wave PAW DFT on slabs in the DFT code, with no zero-point terms. A learned potential proposed the structures, r²SCAN+rVV10 converged them, and any other method is a single point on those. This sort of step missed our check against measurements. Against 4 measured apparent activation energies, of silanes with silica's OH and of water with Al–CH₃, with zero-point terms added, r²SCAN+rVV10 was off by 0.27 eV on average (31% of their mean size), and too low in 2. On the same structures the error was 0.26 eV (30%) in HSE06-D3(BJ), 0.28 eV (33%) in rev-vdW-DF2, 0.48 eV (56%) in RPBE. Of 5 differences over 0.3 eV between those cases, r²SCAN+rVV10 had the right sign in 3, and was off by 0.45 eV (55%) on average. One reference was measured in supercritical CO₂, and one is our slope through two measured rates. No barrier of a metal precursor, or on a nitride, was checked. As a rough test of energies, one molecule's ligand exchanges in r²SCAN+rVV10 released this share of a whole cycle's measured heat, which includes the film's condensation: 72% for Al₂O₃. RPBE has no dispersion term, so can put a state that dispersion binds, as it does a large adsorbed molecule, far too high. The methods' agreement is therefore also counted without it."], "members": [{"member": "Cl", "r²SCAN+rVV10": 1.55, "HSE06-D3(BJ)": 1.57, "rev-vdW-DF2": 1.42, "RPBE": 0.95, "ωB97M-V": 1.56}, {"member": "NEtMe", "r²SCAN+rVV10": 0.63, "HSE06-D3(BJ)": 0.62, "rev-vdW-DF2": 0.63, "RPBE": 0.94, "ωB97M-V": 0.7}, {"member": "NMe₂", "r²SCAN+rVV10": 0.79, "HSE06-D3(BJ)": 0.73, "rev-vdW-DF2": 0.71, "RPBE": 0.82, "ωB97M-V": 0.86}], "agreement": {"margin": 0.03, "all methods but RPBE": {"on_each_member's_sign": {"agree": 3, "disagree": 0}, "on_each_pair's_order": {"agree": 3, "disagree": 0}}, "all methods": {"on_each_member's_sign": {"agree": 3, "disagree": 0}, "on_each_pair's_order": {"agree": 1, "disagree": 1, "too_close_to_tell": 1}}, "HSE06-D3(BJ) against r²SCAN+rVV10": {"on_each_member's_sign": {"agree": 3, "disagree": 0}, "on_each_pair's_order": {"agree": 3, "disagree": 0}, "mean_difference": -0.0167, "mean_absolute_difference_as_percent_of_the_mean_size": 3.0, "mean_absolute_difference_in_changes_between_members_as_percent_of_their_mean_size": 8.7}, "rev-vdW-DF2 against r²SCAN+rVV10": {"on_each_member's_sign": {"agree": 3, "disagree": 0}, "on_each_pair's_order": {"agree": 3, "disagree": 0}, "mean_difference": -0.07, "mean_absolute_difference_as_percent_of_the_mean_size": 7.1, "mean_absolute_difference_in_changes_between_members_as_percent_of_their_mean_size": 14.1}, "ωB97M-V against r²SCAN+rVV10": {"on_each_member's_sign": {"agree": 3, "disagree": 0}, "on_each_pair's_order": {"agree": 3, "disagree": 0}, "mean_difference": 0.05, "mean_absolute_difference_as_percent_of_the_mean_size": 5.1, "mean_absolute_difference_in_changes_between_members_as_percent_of_their_mean_size": 6.5}, "RPBE against r²SCAN+rVV10": {"on_each_member's_sign": {"agree": 3, "disagree": 0}, "on_each_pair's_order": {"agree": 1, "disagree": 1, "too_close_to_tell": 1}, "mean_difference": -0.0867, "mean_absolute_difference_as_percent_of_the_mean_size": 31.6, "mean_absolute_difference_in_changes_between_members_as_percent_of_their_mean_size": 98.9}}}, {"quantity": "the reaction energy, in eV", "methods_and_checks": ["Plane-wave PAW DFT on slabs in the DFT code, with no zero-point terms. A learned potential proposed the structures, r²SCAN+rVV10 converged them, and any other method is a single point on those. This sort of step missed our check against measurements. Against 4 measured apparent activation energies, of silanes with silica's OH and of water with Al–CH₃, with zero-point terms added, r²SCAN+rVV10 was off by 0.27 eV on average (31% of their mean size), and too low in 2. On the same structures the error was 0.26 eV (30%) in HSE06-D3(BJ), 0.28 eV (33%) in rev-vdW-DF2, 0.48 eV (56%) in RPBE. Of 5 differences over 0.3 eV between those cases, r²SCAN+rVV10 had the right sign in 3, and was off by 0.45 eV (55%) on average. One reference was measured in supercritical CO₂, and one is our slope through two measured rates. No barrier of a metal precursor, or on a nitride, was checked. As a rough test of energies, one molecule's ligand exchanges in r²SCAN+rVV10 released this share of a whole cycle's measured heat, which includes the film's condensation: 72% for Al₂O₃. RPBE has no dispersion term, so can put a state that dispersion binds, as it does a large adsorbed molecule, far too high. The methods' agreement is therefore also counted without it."], "members": [{"member": "Cl", "r²SCAN+rVV10": 1.55, "HSE06-D3(BJ)": 1.57, "rev-vdW-DF2": 1.42, "RPBE": 0.91, "ωB97M-V": 1.56}, {"member": "NEtMe", "r²SCAN+rVV10": 0.34, "HSE06-D3(BJ)": 0.24, "rev-vdW-DF2": 0.24, "RPBE": -0.72, "ωB97M-V": 0.37}, {"member": "NMe₂", "r²SCAN+rVV10": 0.4, "HSE06-D3(BJ)": 0.31, "rev-vdW-DF2": 0.3, "RPBE": -0.48, "ωB97M-V": 0.41}], "agreement": {"margin": 0.03, "all methods but RPBE": {"on_each_member's_sign": {"agree": 3, "disagree": 0}, "on_each_pair's_order": {"agree": 3, "disagree": 0}}, "all methods": {"on_each_member's_sign": {"agree": 1, "disagree": 2}, "on_each_pair's_order": {"agree": 3, "disagree": 0}}, "HSE06-D3(BJ) against r²SCAN+rVV10": {"on_each_member's_sign": {"agree": 3, "disagree": 0}, "on_each_pair's_order": {"agree": 3, "disagree": 0}, "mean_difference": -0.0567, "mean_absolute_difference_as_percent_of_the_mean_size": 9.2, "mean_absolute_difference_in_changes_between_members_as_percent_of_their_mean_size": 9.9}, "rev-vdW-DF2 against r²SCAN+rVV10": {"on_each_member's_sign": {"agree": 3, "disagree": 0}, "on_each_pair's_order": {"agree": 3, "disagree": 0}, "mean_difference": -0.11, "mean_absolute_difference_as_percent_of_the_mean_size": 14.4, "mean_absolute_difference_in_changes_between_members_as_percent_of_their_mean_size": 2.5}, "ωB97M-V against r²SCAN+rVV10": {"on_each_member's_sign": {"agree": 3, "disagree": 0}, "on_each_pair's_order": {"agree": 3, "disagree": 0}, "mean_difference": 0.0167, "mean_absolute_difference_as_percent_of_the_mean_size": 2.2, "mean_absolute_difference_in_changes_between_members_as_percent_of_their_mean_size": 1.7}, "RPBE against r²SCAN+rVV10": {"on_each_member's_sign": {"agree": 1, "disagree": 2}, "on_each_pair's_order": {"agree": 3, "disagree": 0}, "mean_difference": -0.86, "mean_absolute_difference_as_percent_of_the_mean_size": 112.7, "mean_absolute_difference_in_changes_between_members_as_percent_of_their_mean_size": 34.7}}}]}